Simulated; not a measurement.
{"formula": "Ca2Mn3O8", "space_group": "C2/m", "property": "electric field gradients and quadrupole couplings", "method": {"name": "r²SCAN+U (U = 1.7 eV on Mn)", "program": "dft", "known_error": "In our tests on 74 crystals, none a known magnet or with a U, 83 quadrupole couplings lay typically 10% from the measured ones, but small ones can be far off, and in four salts with nearly degenerate d orbitals Fe's Mössbauer splittings were mostly 1.6 to 3 times too large."}, "notes": ["The gradients are for atoms at rest. Vzz is the tensor's principal value of largest size. A coupling is the size of eQVzz/h, for the isotope's tabulated quadrupole moment Q (Stone, IAEA, INDC(NDS)-0833, 2021). A site's number counts its element's sites in the structure's order.", "The gradients are those of the magnetic state, whose order, uneven filling of the orbitals or slight distortion can give a site a gradient or an asymmetry that the structure's symmetry forbids. Where it makes a site's atoms differ, the largest is given. An NQR line leaves out the hyperfine field of that order, which would split it.", "The remaining notes are on the crystal's structure and ground state.", "In our tests on oxides, the gap in r²SCAN with a U missed measured ones by 0.5 eV on average, and was about as often too wide as too narrow.", "r²SCAN+U can choose the wrong magnetic order, or give one to a crystal that really has none."], "caution": "Some of these results are doubtful; see the notes after them.", "structure": {"cell": {"a": 11.021, "b": 5.841, "c": 4.947, "beta": 109.66}, "sites": [["Ca", "4i", 0.2759, 0, 0.8347], ["Mn", "2a", 0, 0, 0], ["Mn", "4h", 0, 0.2588, 0.5], ["O", "4i", 0.0964, 0, 0.4024], ["O", "4i", 0.3973, 0, 0.5419], ["O", "8j", 0.1004, 0.2223, 0.8913]], "relaxed_in": "r²SCAN+U (U = 1.7 eV on Mn)", "starting_structure": "a measured one from the Crystallography Open Database"}, "values": {"sites": {"Ca": {"Vzz_1e21_V_per_m2": -3.8, "asymmetry": 0.09, "isotope": "43Ca", "quadrupole_coupling_size_MHz": 3.75, "highest_NQR_line_MHz": 0.803}, "Mn1": {"Vzz_1e21_V_per_m2": 4.17, "asymmetry": 0.42, "Vzz_axis": "at 83° to its shortest bond (to O)", "isotope": "55Mn", "quadrupole_coupling_size_MHz": 33.3, "highest_NQR_line_MHz": 9.66}, "Mn2": {"Vzz_1e21_V_per_m2": -3.84, "asymmetry": 0.88, "Vzz_axis": "towards a neighbouring O", "isotope": "55Mn", "quadrupole_coupling_size_MHz": 30.6, "highest_NQR_line_MHz": 8.27}, "O1": {"Vzz_1e21_V_per_m2": -3.44, "asymmetry": 0.16, "isotope": "17O", "quadrupole_coupling_size_MHz": 2.13, "highest_NQR_line_MHz": 0.636}, "O2": {"Vzz_1e21_V_per_m2": -9.34, "asymmetry": 0.41, "isotope": "17O", "quadrupole_coupling_size_MHz": 5.78, "highest_NQR_line_MHz": 1.68}, "O3": {"Vzz_1e21_V_per_m2": -7.77, "asymmetry": 0.47, "isotope": "17O", "quadrupole_coupling_size_MHz": 4.81, "highest_NQR_line_MHz": 1.39}}}, "ground_state": {"method": "r²SCAN+U", "program": "dft", "energy_above_hull_meV_per_atom": 0, "magnetic_order": "ferromagnetic", "kind_of_order_is_decided_in_this_method": false}, "notes_on_the_results": {"notes": ["By Löwdin's projections, Mn1's d orbitals hold 4.96 electrons, and dxy + dx²−y² − (dxz + dyz)/2 − dz² is +0.07, with z along the axis of Vzz; Mn2's d orbitals hold 4.98 electrons, and dxy + dx²−y² − (dxz + dyz)/2 − dz² is −0.05, with z along the axis of Vzz. These counts move charge from anions to cations, so they compare only between sites with like neighbours, and to about 0.03 electron. A positive imbalance makes Vzz more positive, but uneven p orbitals, which aren't counted, often outweigh it.", "Where the asymmetry is near 1, Vzz's sign and axis say little.", "The remaining notes are on the crystal's structure and ground state.", "The magnetic order is undecided, since the lowest states are too close to rank with confidence.", "The gap depends on the order: in r²SCAN+U and on the same k-points, another state, with opposed spins and no net moment, has a gap that is 0.08 eV wider."]}, "run_times": {"this_property": ["r²SCAN+U single point with electric field gradients (13 atoms, 384 k-points, spin-polarised): 28 s on 16 vCPUs (Intel Xeon).", "r²SCAN+U single point (13 atoms, 384 k-points, spin-polarised): 18 s on 16 vCPUs (AMD EPYC).", "Together these used 12 vCPU-minutes."]}}